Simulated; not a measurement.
{"formula": "K2AgPdF6", "space_group": "Fm-3m", "property": "magnetic ground state among collinear orders", "method": {"name": "r²SCAN", "program": "dft", "known_error": "On oxides and halides that come out as metals without a U in our tests, it told rightly whether a magnet has a net moment or is an antiferromagnet in 25 of 44, and gave moments to 32 of 38 that have no magnetic order. Its competing phases and elements may have used any of our builds. Put on one zero, their energies agreed within 0.13 meV per atom in nine of ten, but about one magnetic run in fifty ended in another state."}, "notes": ["The moments are spins alone, and a site's is that within a sphere whose radius is about 0.4 of its atom's shortest bond.", "The polarisation is averaged over about 0.1 eV.", "Without a U, r²SCAN can turn an insulating oxide or halide with moments into a metal.", "r²SCAN can give a metal moments that are too large, or that the real one lacks, and can choose the wrong order."], "caution": "Some of these results are doubtful; see the notes after them.", "structure": {"cell": {"a": 8.601}, "sites": [["K", "8c", 0.25, 0.25, 0.25], ["Ag", "4a", 0, 0, 0], ["Pd", "4b", 0.5, 0.5, 0.5], ["F", "24e", 0.2605, 0, 0]], "relaxed_in": "r²SCAN", "starting_structure": "a calculated one from the Materials Project"}, "values": {"magnetic_order": "ferromagnetic", "kind_of_order_is_decided_in_this_method": true, "net_moment_μB_per_formula_unit": 1.0, "magnetisation_T": 0.073, "site_moments_μB": {"Ag": -0.14, "Pd": 0.85}, "spin_polarisation_at_fermi_level_percent": 100, "whole_band_gap_of_the_insulating_spin_eV": 1.79, "list_of_orders": [{"order": "parallel spins", "energy_meV_per_magnetic_atom": 0}, {"order": "spins opposed in 1/4 of the Pd–Pd pairs at 6.08 Å", "energy_meV_per_magnetic_atom": 49}, {"order": "spins opposed in 2/3 of the Pd–Pd pairs at 6.08 Å", "energy_meV_per_magnetic_atom": 63}, {"order": "spins opposed in half of the Pd–Pd pairs at 6.08 Å", "energy_meV_per_magnetic_atom": 77}]}, "ground_state": {"method": "r²SCAN", "program": "dft", "energy_above_hull_meV_per_atom": 13}, "notes_on_the_results": {"notes": ["By their coarse meshes of k-points, the list's energies can be several meV off.", "This is the lowest state found from 15 collinear starts. The list's distances and energies, per Pd, are from rougher runs with fewer k-points, on the structure relaxed from parallel spins. With the two compared states relaxed and with the full k-points, the best other state of short period (spins opposed in 2/3 of the pairs at 6.08 Å) lies 52 meV per Pd higher. An order that turns over less often, as with two layers up and two down, or unevenly, as with one spin in four, lies closer to parallel spins, at +49 meV per Pd in the rougher runs, but isn't counted as the best other state. The list leaves out the state without moments, which lies at +227.", "The Pd ions lie on a symmetry axis and, by a rough count from the net moment, may have their d level partly filled. Uniform strains that split it led to no clearly lower state, but no run started from a Jahn–Teller distortion that alternates from ion to ion. So r²SCAN could have missed a gap that needs such a distortion, or an order of the orbitals or charges.", "It is a half-metal, with its gap in the minority spin."]}}